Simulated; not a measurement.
{"formula": "TaCuZn2", "space_group": "P4mm", "property": "relaxed structure and formation energy", "method": {"name": "r²SCAN", "program": "dft", "known_error": "On alloys and other crystals with few anions or none in our tests, it missed measured formation enthalpies by 0.05 eV per atom and volumes by 1.5% on average. Its competing phases and elements may have used any of our builds. Put on one zero, their energies agreed within 0.13 meV per atom in nine of ten, but about one magnetic run in fifty ended in another state."}, "notes": ["A learned potential took the relaxation's first steps, and DFT finished it. No distortion of lower symmetry was looked for, except any that an order of spins or orbitals brings, so the crystal may be unstable against one.", "The values with spin–orbit coupling rest on a further run, with no atom moved. All the others leave it out.", "The hull is built from a list of measured and predicted phases of these elements, in the same method. Most of those were relaxed by a learned potential and then loosely by DFT, which in a few left the potential's cell as it was.", "In our tests the cohesive energies of 22 transition metals missed by 0.4 eV per atom on average, and a compound carries its elements' errors in proportion.", "The states at the Fermi level are averaged over about 0.1 eV.", "A label such as Zn1 counts that element's sites, in the structure's order.", "The formation energy is relative to bcc Ta, fcc Cu and hcp Zn.", "Our list of phases has no other structure of this formula, so none was compared."], "values": {"formation_energy_eV_per_atom": -0.044, "energy_above_hull_meV_per_atom": 87, "cohesive_energy_eV_per_atom": 3.74, "band_gap_eV": 0.0, "states_at_fermi_level_per_eV_per_atom": 0.39, "unenhanced_sommerfeld_coefficient_mJ_per_K2_per_mol_of_atoms": 0.92, "density_g_per_cm3": 10.97, "volume_Å3_per_atom": 14.2, "magnetic_order": "none", "formation_energy_with_spin_orbit_eV_per_atom": -0.043, "band_gap_with_spin_orbit_eV": 0.0, "states_at_fermi_level_with_spin_orbit_per_eV_per_atom": 0.39, "dimensions_of_bonding": 3, "is_polar": true, "nearest_neighbours_Å": {"Cu–Zn": 2.52, "Zn–Zn": 2.65, "Ta–Cu": 2.74}, "neighbours": {"Ta": "4 Cu at 2.74 Å, 4 Zn at 2.81 Å and 4 Ta at 2.82 Å [cuboctahedron]", "Cu": "4 Zn at 2.52 Å, 4 Ta at 2.74 Å and 4 Cu at 2.82 Å [cuboctahedron]", "Zn1": "4 Cu at 2.52 Å and 8 Zn (4 at 2.65 and 4 at 2.82 Å) [cuboctahedron]", "Zn2": "8 Zn (4 at 2.65 and 4 at 2.82 Å) and 4 Ta at 2.81 Å [cuboctahedron]"}, "lowest_mixture_of_other_formulas": [{"formula": "Ta6Zn7", "space_group": "R-3m", "share_of_atoms": 0.542, "formation_energy_eV_per_atom": -0.154, "structure_is_from": "the Materials Project"}, {"formula": "Cu5Zn8", "space_group": "I-43m", "share_of_atoms": 0.257, "formation_energy_eV_per_atom": -0.126, "structure_is_from": "the Materials Project"}, {"formula": "Cu3Zn", "space_group": "Pm-3m", "share_of_atoms": 0.202, "formation_energy_eV_per_atom": -0.076, "structure_is_by_analogy": true}], "energy_above_that_mixture_meV_per_atom": 87}, "structure": {"cell": {"a": 2.821, "c": 7.14}, "sites": [["Ta", "1a", 0, 0, 0], ["Cu", "1b", 0.5, 0.5, 0.2624], ["Zn", "1a", 0, 0, 0.4777], ["Zn", "1b", 0.5, 0.5, 0.723]], "relaxed_in": "r²SCAN", "before_relaxation": {"source": "a calculated one from the Alexandria database", "space_group": "P4mm", "cell": {"a": 2.855, "c": 7.226}, "sites": [["Ta", "1a", 0, 0, 0], ["Cu", "1b", 0.5, 0.5, 0.2602], ["Zn", "1a", 0, 0, 0.4787], ["Zn", "1b", 0.5, 0.5, 0.7258]]}}, "notes_on_the_results": {"notes": ["No lower state came from starting with parallel or opposed spins."]}, "run_times": {"relaxation_and_ground_state": ["The learned potential PET-MAD, first guess at the structure, which DFT may not use (4 atoms): 8 s on 4 vCPUs (AMD EPYC).", "r²SCAN single point, 11 runs: from 6 s (4 atoms, 144 k-points, spin-polarised) to 24 s (8 atoms, 400 k-points, spin-polarised, light settings) on 4 vCPUs (Intel Xeon), summing to 2.8 min.", "r²SCAN relaxation (4 atoms, 648 k-points, 6 steps): 19 s on 4 vCPUs (Intel Xeon).", "r²SCAN relaxation (4 atoms, 3,888 k-points, 6 steps): 25 s on 16 vCPUs (Intel Xeon).", "r²SCAN single point with band energies (4 atoms, 768 k-points, bands at 333 k-points): 13 s on 4 vCPUs (Intel Xeon).", "r²SCAN single point with density of states (4 atoms, 3,200 k-points): 23 s on 4 vCPUs (Intel Xeon).", "r²SCAN+SOC single point with density of states (4 atoms, 3,200 k-points): 33 s on 16 vCPUs (Intel Xeon).", "Together these used 31 vCPU-minutes."]}}